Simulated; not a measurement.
{"material": "MoS₂ on SbI₃", "family": "stacked monolayers of unlike semiconductors", "design": {"first": "SbI3", "second": "MoS2"}, "what": "The band offsets of one monolayer on another. The barrier for an electron is the second sheet's conduction edge less the first's, and for a hole the first's valence edge less the second's. Where a sheet's two faces are of different elements, the one named last faces the other sheet. A polar sheet's free structure may be given either way up. No sheet's stability was tested. Structures are Cartesian, in Å.", "method": "Each free sheet is relaxed in r²SCAN+rVV10 within its structure type, after a rough relaxation in PBEsol. Its band edges against the vacuum are HSE06's, with r²SCAN's shift by spin–orbit coupling. A slightly strained common cell, relaxed in r²SCAN+rVV10, adds the dipole that joining makes. It stands for a twisted or incommensurate stack, on which the spacing and binding depend. The sheets' mixing of states and screening of each other are left out, as are excitons, and an alloy is one ordered cell. All is in VASP, without spin polarisation.", "check_against_measurements": {"summary": "No barrier for electrons was scored against a measurement in this family. Five between dichalcogenides of Mo, W or Pt were missed by 0.07 eV on average (Baranowski 2017, Li 2021, Catanzaro 2023, Zhao 2024, Zhang 2025). The one that was found for another sheet, from MoS₂ into BN, is converted from two measurements for holes that disagree (Xing 2020, Huberich 2026), and the calculation is 1.3 eV under their mean. The barrier for holes failed its check, mostly through doubtful measurements that it missed by up to 2.8 eV, as from WSe₂ into SnS₂ (Zribi 2019). It was 0.4 to 0.5 eV too small into BN from three dichalcogenides (Ulstrup 2019, Sushko 2020, Magorrian 2022), and 0.4 too large from MoSe₂ into PbI₂ (Xiao 2020). From WS₂ into GaS it is 0.97 eV, against 0.58 for stoichiometric GaS and 0.92 for a sulphur-poor film (Lu 2021). The least change below is a guess from those misses. No binding energy was checked.", "properties": {"barrier for electrons": {"bar": "unchecked", "least_change_taken_as_resolved": "0.6 eV"}}, "failed": {"barrier for holes": "an error in a change of 1.12 eV, against a bar of 0.35 and 1.07 for predicting no change, mostly through three doubtful measurements among nine"}}, "caution": "Some of these results are doubtful; see the notes after them.", "first": {"name": "SbI3", "formula": "SbI3", "structure_type": "a honeycomb of octahedra, like BiI₃", "edges_against_the_facing_vacuum_eV": {"r2SCAN": {"valence": -6.303, "conduction": -3.848}, "HSE06": {"valence": -6.57, "conduction": -3.783}, "HSE06_with_spin_orbit_shift": {"valence": -6.431, "conduction": -4.015}}, "edges_in_this_cell's_zone": ["0.33 Å⁻¹ from Γ", "Γ"], "gap_eV": 2.416, "least_direct_gap_eV": 2.592, "vacuum_rise_from_far_to_facing_side_eV": 0.0, "before_relaxing": {"symbols": ["I", "I", "I", "Sb", "I", "I", "Sb", "I"], "cell": [[7.034205, 0.0, 0.0], [-3.517102, 6.0918, 0.0], [0.0, 0.0, 17.204883]], "positions": [[1.172367, 2.0306, 7.0], [2.344735, 0.0, 10.204883], [4.68947, -0.0, 7.0], [0.0, 4.0612, 8.602441], [2.344735, 4.0612, 10.204883], [-2.344735, 4.0612, 7.0], [3.517102, 2.0306, 8.602441], [-1.172367, 2.0306, 10.204883]]}, "relaxed": {"symbols": ["I", "I", "I", "Sb", "I", "I", "Sb", "I"], "cell": [[7.439989, 0.0, 0.0], [-3.719994, 6.443219, 0.0], [0.0, 0.0, 17.555142]], "positions": [[1.267696, 2.195714, 7.0], [2.535392, 0.0, 10.555142], [4.904597, 0.0, 7.0], [0.0, 4.295479, 8.777571], [2.452298, 4.247505, 10.555142], [-2.452298, 4.247505, 7.0], [3.719994, 2.14774, 8.777571], [-1.267696, 2.195714, 10.555142]]}}, "second": {"name": "MoS2", "formula": "MoS2", "structure_type": "trigonal prisms, like MoS₂", "edges_against_the_facing_vacuum_eV": {"r2SCAN": {"valence": -6.111, "conduction": -4.344}, "HSE06": {"valence": -6.361, "conduction": -4.207}, "HSE06_with_spin_orbit_shift": {"valence": -6.286, "conduction": -4.212}}, "edges_in_this_cell's_zone": ["K", "K"], "gap_eV": 2.074, "least_direct_gap_eV": 2.074, "vacuum_rise_from_far_to_facing_side_eV": 0.0, "before_relaxing": {"symbols": ["S", "Mo", "S"], "cell": [[3.1571, 0.0, 0.0], [-1.57855, 2.734129, 0.0], [0.0, 0.0, 17.153204]], "positions": [[-0.0, 1.822753, 7.0], [0.0, 0.0, 8.576602], [-0.0, 1.822753, 10.153204]]}, "relaxed": {"symbols": ["S", "Mo", "S"], "cell": [[3.174149, 0.0, 0.0], [-1.587075, 2.748894, 0.0], [0.0, 0.0, 17.111484]], "positions": [[-0.0, 1.832596, 7.0], [-0.0, 0.0, 8.555742], [-0.0, 1.832596, 10.111484]]}}, "alignment": "type I, with both carriers lowest in MoS₂", "barriers_from_first_into_second_eV": {"electron": -0.116, "hole": -0.227}, "stack": {"principal_strains": [[-0.0073, -0.0073], [0.0075, 0.0075]], "spacing_A": 3.563, "rigid_binding_meV_per_A2": 12.78, "rise_of_second_sheet_by_the_dipole_eV": 0.081, "before_relaxing": {"symbols": ["I", "I", "I", "Sb", "I", "I", "Sb", "I", "I", "I", "I", "Sb", "I", "I", "Sb", "I", "I", "I", "I", "Sb", "I", "I", "Sb", "I", "S", "Mo", "S", "S", "Mo", "S", "S", "Mo", "S", "S", "Mo", "S", "S", "Mo", "S", "S", "Mo", "S", "S", "Mo", "S", "S", "Mo", "S", "S", "Mo", "S", "S", "Mo", "S", "S", "Mo", "S", "S", "Mo", "S", "S", "Mo", "S", "S", "Mo", "S", "S", "Mo", "S", "S", "Mo", "S"], "cell": [[12.79187, 0.0, 0.0], [-6.395936, 11.078084, 0.0], [0.0, 0.0, 24.203626]], "positions": [[2.1796, 6.126997, 7.0], [-0.0, 4.868604, 10.555142], [-0.0, 2.516786, 7.0], [4.263956, 7.38539, 8.777571], [4.216334, 4.951088, 10.555142], [4.216334, 9.819691, 7.0], [2.131979, 3.692695, 8.777571], [2.1796, 8.643782, 10.555142], [-4.216335, 9.819691, 7.0], [6.395935, 8.561298, 10.555142], [6.395935, 6.20948, 7.0], [4.263956, 0.0, 8.777571], [-2.179601, 8.643783, 10.555142], [4.216334, 2.434302, 7.0], [-4.263957, 7.38539, 8.777571], [2.179601, 1.258393, 10.555142], [8.575536, 2.434302, 7.0], [6.395935, 1.175909, 10.555142], [-0.0, 9.902175, 7.0], [-2.131979, 3.692695, 8.777571], [10.61227, 1.258394, 10.555142], [-2.179601, 6.126996, 7.0], [8.527914, 1e-06, 8.777571], [8.575536, 4.951088, 10.555142], [-2.887968, 7.555389, 17.203626], [-4.486952, 8.478563, 15.647884], [-2.887968, 7.555389, 14.092142], [0.309999, 7.555389, 17.203626], [-1.288984, 8.478563, 15.647884], [0.309999, 7.555389, 14.092142], [3.507967, 7.555389, 17.203626], [1.908983, 8.478563, 15.647884], [3.507967, 7.555389, 14.092142], [6.705935, 7.555389, 17.203626], [5.106951, 8.478563, 15.647884], [6.705935, 7.555389, 14.092142], [-1.288984, 4.785868, 17.203626], [-2.887968, 5.709042, 15.647884], [-1.288984, 4.785868, 14.092142], [1.908983, 4.785868, 17.203626], [0.31, 5.709042, 15.647884], [1.908983, 4.785868, 14.092142], [5.106951, 4.785868, 17.203626], [3.507967, 5.709042, 15.647884], [5.106951, 4.785868, 14.092142], [8.304919, 4.785868, 17.203626], [6.705935, 5.709042, 15.647884], [8.304919, 4.785868, 14.092142], [0.31, 2.016347, 17.203626], [-1.288984, 2.939521, 15.647884], [0.31, 2.016347, 14.092142], [3.507967, 2.016347, 17.203626], [1.908984, 2.939521, 15.647884], [3.507967, 2.016347, 14.092142], [6.705935, 2.016347, 17.203626], [5.106951, 2.939521, 15.647884], [6.705935, 2.016347, 14.092142], [9.903902, 2.016347, 17.203626], [8.304919, 2.939521, 15.647884], [9.903902, 2.016347, 14.092142], [-4.486952, 10.32491, 17.203626], [0.31, 0.17, 15.647884], [-4.486952, 10.32491, 14.092142], [-1.288984, 10.32491, 17.203626], [3.507968, 0.17, 15.647884], [-1.288984, 10.32491, 14.092142], [1.908983, 10.32491, 17.203626], [6.705935, 0.17, 15.647884], [1.908983, 10.32491, 14.092142], [5.106951, 10.32491, 17.203626], [9.903903, 0.17, 15.647884], [5.106951, 10.32491, 14.092142]]}, "relaxed": {"symbols": ["I", "I", "I", "Sb", "I", "I", "Sb", "I", "I", "I", "I", "Sb", "I", "I", "Sb", "I", "I", "I", "I", "Sb", "I", "I", "Sb", "I", "S", "Mo", "S", "S", "Mo", "S", "S", "Mo", "S", "S", "Mo", "S", "S", "Mo", "S", "S", "Mo", "S", "S", "Mo", "S", "S", "Mo", "S", "S", "Mo", "S", "S", "Mo", "S", "S", "Mo", "S", "S", "Mo", "S", "S", "Mo", "S", "S", "Mo", "S", "S", "Mo", "S", "S", "Mo", "S"], "cell": [[12.79187, 0.0, 0.0], [-6.395936, 11.078084, 0.0], [0.0, 0.0, 24.247971]], "positions": [[2.171248, 6.13191, 7.000837], [0.005834, 4.878101, 10.583484], [-0.000753, 2.505948, 7.000039], [4.261291, 7.38671, 8.788367], [4.218086, 4.946958, 10.580297], [4.224872, 9.824398, 7.000732], [2.131627, 3.693888, 8.78973], [2.170335, 8.638062, 10.584678], [-4.225936, 9.82418, 7.0], [6.392736, 8.579906, 10.573255], [6.396547, 6.200157, 7.001449], [4.264933, -0.001204, 8.789745], [-2.168397, 8.643688, 10.583655], [4.225146, 2.439175, 7.000442], [-4.263342, 7.387063, 8.785704], [2.165918, 1.250282, 10.582578], [8.567955, 2.439177, 7.001468], [6.393288, 1.179172, 10.580131], [0.000275, 9.892166, 7.000824], [10.661826, 3.692153, 8.78567], [10.627012, 1.245932, 10.572958], [-2.171104, 6.131675, 7.001114], [8.527969, -0.003338, 8.788262], [8.571604, 4.948762, 10.569888], [-2.886395, 7.557646, 17.240905], [-4.487489, 8.477655, 15.691393], [-2.891504, 7.547697, 14.143188], [0.307684, 7.554475, 17.232675], [-1.290449, 8.478768, 15.685817], [0.30575, 7.553519, 14.133343], [3.507025, 7.556152, 17.236479], [1.90894, 8.478438, 15.683324], [3.51163, 7.55141, 14.135517], [6.702705, 7.55764, 17.242883], [5.10631, 8.478433, 15.688626], [6.704948, 7.547093, 14.150453], [-1.285445, 4.786315, 17.240505], [-2.887126, 5.709091, 15.697258], [-1.295384, 4.785768, 14.142583], [1.909654, 4.787269, 17.234509], [0.309529, 5.708381, 15.685735], [1.912173, 4.787015, 14.13733], [5.104497, 4.786776, 17.24513], [3.509739, 5.709522, 15.689329], [5.115481, 4.785455, 14.150682], [8.307533, 4.787845, 17.247971], [6.706357, 5.708574, 15.702885], [8.303051, 4.785229, 14.159255], [0.311696, 2.01565, 17.236892], [-1.289735, 2.939294, 15.691418], [0.308231, 2.017312, 14.134884], [3.502741, 2.01375, 17.238279], [1.908531, 2.939967, 15.686268], [3.510933, 2.018158, 14.142504], [6.704843, 2.012736, 17.245959], [5.106894, 2.939412, 15.697627], [6.709536, 2.023694, 14.151736], [9.903864, 2.013122, 17.24293], [8.304012, 2.940518, 15.703204], [9.895627, 2.020937, 14.150729], [-4.486212, 10.326645, 17.236713], [0.311513, 0.170853, 15.68544], [-4.486422, 10.322696, 14.1348], [-1.288069, 10.325751, 17.234544], [3.507998, 0.169918, 15.686285], [-1.286931, 10.327985, 14.137282], [1.909668, 10.323559, 17.236548], [6.707329, 0.17115, 15.689597], [1.909279, 10.330301, 14.135973], [5.108922, 10.326617, 17.234606], [9.903673, 0.170284, 15.688956], [5.107863, 10.32615, 14.136663]]}}, "notes_on_the_results": {"warnings": ["One barrier is too near zero for this method to settle the type of alignment."]}, "run_times": ["r²SCAN+rVV10 relaxation of a free sheet in VASP, on 5×5 k-points (8 atoms): 1,264 s on 16 vCPUs (Intel Xeon).", "r²SCAN and HSE06 bands of a free sheet in VASP, on 6×6 k-points (8 atoms): 118 s on 60 vCPUs (AMD EPYC).", "r²SCAN bands of a free sheet with spin–orbit coupling in VASP, on 6×6 k-points (8 atoms): 300 s on 60 vCPUs (Intel Xeon).", "r²SCAN+rVV10 relaxation of a free sheet in VASP, on 10×10 k-points (3 atoms): 214 s on 16 vCPUs (AMD EPYC).", "r²SCAN and HSE06 bands of a free sheet in VASP, on 18×18 k-points (3 atoms): 207 s on 16 vCPUs (AMD EPYC).", "r²SCAN bands of a free sheet with spin–orbit coupling in VASP, on 36×36 k-points (3 atoms): 238 s on 16 vCPUs (AMD EPYC).", "r²SCAN+rVV10 search for the stack's spacing in VASP, on 2×2 k-points (72 atoms): 843 s on 60 vCPUs (AMD EPYC).", "r²SCAN+rVV10 relaxation of the stack in VASP, on 2×2 k-points (72 atoms): 2,089 s on 60 vCPUs (AMD EPYC).", "r²SCAN+rVV10 energy and dipole of the stack in VASP, on 2×2 k-points (72 atoms): 653 s on 60 vCPUs (Intel Xeon).", "r²SCAN+rVV10 energy and dipole of the stack's lower sheet in VASP, on 2×2 k-points (24 atoms): 227 s on 60 vCPUs (AMD EPYC).", "r²SCAN+rVV10 energy and dipole of the stack's upper sheet in VASP, on 2×2 k-points (48 atoms): 554 s on 60 vCPUs (AMD EPYC)."]}